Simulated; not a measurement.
{"conductor": "RuAl (CsCl type)", "boundary": "Σ33 (441)[1-10] symmetric tilt boundary", "disorientation_deg": 20.1, "series": ["The resistance of grain boundaries in RuAl (CsCl type): symmetric tilt about [1-10]", "The resistance of the Σ33 (441)[1-10] symmetric tilt boundary in cubic conductors"], "method": "Landauer transmission at zero bias between two semi-infinite perfect crystals, from plane-wave PAW DFT in our DFT code, in r²SCAN, PBEsol and LAK (the meta-GGA of Lebeda, Aschebrock and Kümmel), all on one structure. The junction's potential comes from a slab of 422 atoms, with about 15 Å or more of each crystal, k-points that span 57 Å or more, Fermi–Dirac occupations at 300 K and no search for lower electronic states. Each crystal's potential comes from a bulk run of its own. The plane waves fade out smoothly around 450 eV in r²SCAN, 360 eV in PBEsol and 570 eV in LAK. The conductance per area, G, is averaged over the electrons' energies at 300 K, with the atoms at rest, and is summed over 203 inequivalent k-points in r²SCAN, which the program refined. With G₁ and G₂ the perfect crystals' ballistic conductances, the specific resistance is 1/G − (1/G₁ + 1/G₂)/2, a formula that takes the arriving electrons' directions to be randomised. 1 fΩ m² is 10⁻¹⁵ Ω m². In r²SCAN, PBEsol and LAK we left out the program's second self-consistent run, at 300 K and on refined k-points.", "structure_found_by": "The clean boundary is flat, ordered and at 0 K. 2,803 trials on interatomic potentials, ranked by the learned potential PET-MAD, proposed its forms, at the crystal's own composition. r²SCAN relaxed the best in a periodic bicrystal, whose boundaries are about 13 Å apart, and this is the lowest that ended soundly, or the simplest that ties with it. It was then set between two perfect crystals at r²SCAN's lattice, which were held at the offset of that bicrystal's grains, and r²SCAN relaxed the 25 Å between them again, in a slab with about 7 Å or more of each.", "tests": "On 15 ordered grain boundaries in 11 conductors, 25 Å of each crystal in the slab changed the resistance by at most 0.5%. Relaxing a region about 10 Å thicker around each of those boundaries changed its resistance by at most 2%. As a second code, SIESTA with TBtrans repeated 200 of our smaller ordered boundaries in PBEsol, on the same structures and by the same formula. Of those, 95 had a guest, and 183 were drawn at random. It gave no result on 2 more. Our DFT code's whole resistance differed from SIESTA's by a median 1.3%, and by at most 20%.", "lab_check": "We found no usable measurement of the resistance of a boundary or fault in such a compound. On elemental metals' clean boundaries this method missed its lab check, as in earlier studies, since real polycrystals resisted up to several times as much.", "results": {"r²SCAN": {"specific_resistance_fOhm_m2": 0.811, "conductance_per_fOhm_m2": 0.6487, "perfect_crystal's_ballistic_conductance_per_fOhm_m2": 1.37, "percent_of_channels_reflected": 52.6, "program's_estimate_of_the_k_sum's_error_in_the_conductance_percent": 0.8}, "PBEsol": {"specific_resistance_fOhm_m2": 0.776, "conductance_per_fOhm_m2": 0.6644, "perfect_crystal's_ballistic_conductance_per_fOhm_m2": 1.37, "percent_of_channels_reflected": 51.5, "program's_estimate_of_the_k_sum's_error_in_the_conductance_percent": 0.9}, "LAK": {"specific_resistance_fOhm_m2": 0.856, "conductance_per_fOhm_m2": 0.6302, "perfect_crystal's_ballistic_conductance_per_fOhm_m2": 1.37, "percent_of_channels_reflected": 53.9, "program's_estimate_of_the_k_sum's_error_in_the_conductance_percent": 0.8}}, "range_across_methods_as_percent_of_their_mean": 9.8, "resistivity_that_one_such_boundary_across_a_line_every_10_nm_would_add_uOhm_cm": {"r²SCAN": 8.11, "PBEsol": 7.76, "LAK": 8.56}, "copper_calculated_likewise": {"boundary": "Σ5 (210)[001] symmetric tilt boundary", "specific_resistance_fOhm_m2": {"r²SCAN": 0.142, "PBEsol": 0.14, "LAK": 0.146}, "this_boundary's_over_that": {"r²SCAN": 5.7, "PBEsol": 5.5, "LAK": 5.9}}, "the_boundary": {"about": "In r²SCAN, for the clean boundary in the periodic bicrystal. A bond joins unlike atoms within 3.23 Å. An atom is disturbed if its neighbours lie, as a root mean square, over a tenth of the shortest bond from their places in either grain.", "lattice_constants_A": [2.983, 2.983, 2.983], "energy_J_m2": 1.692, "excess_volume_A3_per_A2": 0.31, "repeat's_area_A2": 102.2, "the_boundary's_plane_is": "no mirror or glide plane", "disturbed_atoms_per_nm2": 32.3, "net_bonds_missing_per_nm2": 13.7, "shortest_distances_A": {"bicrystal": {"Al–Al": 2.51, "Al–Ru": 2.32, "Ru–Ru": 2.28}, "bulk": {"Al–Al": 2.98, "Al–Ru": 2.58, "Ru–Ru": 2.98}}}, "its_electrons": {"method": "r²SCAN", "percent_reflected_at_0.15_eV_below_the_Fermi_level_at_it_and_0.15_eV_above": [50, 53, 53]}, "structure": {"repeat_in_the_plane_A": [[8.4373, 0.0, 0.0], [2.1093, 12.1171, 0.0]], "lower_crystal": {"fills_the_heights_below_A": 0.524, "vectors_A": [[4.2186, 0.0, 0.0], [-2.1093, 12.1171, 0.0], [0.0, -2.9375, 0.5193]], "atoms_A": [["Ru", 8.437, 9.212, 6.625], ["Al", 8.437, 8.11, 8.962]]}, "atoms_between_A": [["Al", 8.437, 6.639, 0.661], ["Al", 4.218, 6.638, 0.661], ["Ru", 2.109, 5.17, 0.916], ["Ru", 6.328, 5.171, 0.918], ["Al", 8.437, 3.704, 1.178], ["Al", 4.219, 3.704, 1.178], ["Ru", 2.109, 2.237, 1.429], ["Ru", 6.328, 2.237, 1.43], ["Al", 8.437, 0.771, 1.692], ["Al", 4.219, 0.771, 1.692], ["Ru", 4.219, 11.418, 1.947], ["Ru", 8.437, 11.418, 1.948], ["Al", 2.11, 9.95, 2.206], ["Al", 6.328, 9.948, 2.211], ["Ru", 4.22, 8.475, 2.474], ["Ru", 8.438, 8.476, 2.475], ["Al", 2.11, 7.004, 2.733], ["Al", 6.329, 7.005, 2.736], ["Ru", 4.221, 5.532, 3.006], ["Ru", 8.437, 5.532, 3.006], ["Al", 2.11, 4.06, 3.256], ["Al", 6.329, 4.06, 3.261], ["Ru", 4.221, 2.604, 3.517], ["Ru", 8.437, 2.604, 3.517], ["Al", 2.11, 1.142, 3.762], ["Al", 6.329, 1.144, 3.765], ["Ru", 6.33, 11.795, 4.021], ["Ru", 2.11, 11.795, 4.021], ["Al", 4.221, 10.325, 4.274], ["Al", 8.437, 10.329, 4.278], ["Ru", 6.329, 8.847, 4.543], ["Ru", 2.11, 8.851, 4.532], ["Al", 4.219, 7.369, 4.812], ["Al", 8.439, 7.369, 4.813], ["Ru", 6.329, 5.888, 5.074], ["Ru", 2.111, 5.885, 5.068], ["Al", 4.221, 4.406, 5.364], ["Al", 8.437, 4.406, 5.364], ["Ru", 6.329, 2.96, 5.616], ["Ru", 2.111, 2.96, 5.606], ["Al", 4.219, 1.514, 5.862], ["Al", 8.44, 1.514, 5.862], ["Ru", 6.33, 0.062, 6.097], ["Ru", 2.11, 0.053, 6.091], ["Al", 6.331, 10.727, 6.34], ["Al", 2.109, 10.724, 6.337], ["Ru", 8.435, 9.23, 6.597], ["Ru", 4.224, 9.23, 6.596], ["Al", 2.111, 7.74, 6.829], ["Al", 6.329, 7.725, 6.86], ["Ru", 8.439, 6.239, 7.138], ["Ru", 4.22, 6.238, 7.137], ["Al", 2.111, 4.734, 7.429], ["Al", 6.33, 4.747, 7.45], ["Ru", 8.436, 3.302, 7.753], ["Ru", 4.224, 3.302, 7.753], ["Al", 2.111, 1.856, 7.958], ["Al", 6.33, 1.876, 7.999], ["Ru", 8.438, 0.448, 8.217], ["Ru", 4.221, 0.45, 8.218], ["Al", 8.439, 11.141, 8.39], ["Al", 4.22, 11.141, 8.391], ["Ru", 2.111, 9.609, 8.608], ["Ru", 6.33, 9.613, 8.615], ["Al", 8.432, 8.083, 8.882], ["Al", 4.227, 8.081, 8.879], ["Ru", 2.11, 6.61, 9.122], ["Ru", 6.33, 6.596, 9.187], ["Al", 8.439, 5.079, 9.514], ["Al", 4.22, 5.079, 9.514], ["Ru", 2.111, 3.601, 9.862], ["Ru", 6.33, 3.663, 9.92], ["Al", 8.429, 2.251, 10.263], ["Al", 4.231, 2.252, 10.266], ["Ru", 6.33, 0.818, 10.399], ["Ru", 2.111, 0.829, 10.402], ["Al", 6.328, 11.498, 10.49], ["Al", 2.113, 11.495, 10.491], ["Ru", 8.441, 9.978, 10.572], ["Ru", 4.218, 9.971, 10.571], ["Al", 2.11, 8.445, 10.828], ["Al", 6.331, 8.447, 10.845], ["Ru", 8.463, 6.905, 11.231], ["Ru", 4.196, 6.905, 11.228], ["Al", 2.111, 5.501, 11.299], ["Al", 6.33, 5.564, 11.475], ["Ru", 4.154, 4.246, 12.409], ["Ru", 8.509, 4.246, 12.419], ["Al", 6.33, 2.556, 12.496], ["Al", 2.114, 2.51, 12.604], ["Al", 4.219, 11.661, 12.607], ["Ru", 8.431, 1.072, 12.621], ["Ru", 6.333, 10.211, 12.62], ["Ru", 2.11, 10.199, 12.622], ["Al", 8.434, 8.822, 12.627], ["Ru", 4.23, 1.071, 12.624], ["Al", 4.228, 8.818, 12.625], ["Al", 8.442, 11.678, 12.636], ["Al", 2.114, 5.48, 13.798], ["Ru", 8.312, 6.724, 13.9], ["Ru", 4.355, 6.715, 13.897], ["Ru", 6.33, 5.005, 13.902], ["Al", 2.111, 8.38, 14.353], ["Al", 6.33, 8.412, 14.367], ["Ru", 8.444, 9.947, 14.672], ["Ru", 4.215, 9.917, 14.675], ["Al", 2.092, 11.462, 14.754], ["Al", 6.35, 11.452, 14.764], ["Ru", 2.113, 0.737, 14.84], ["Ru", 6.331, 0.892, 14.898], ["Al", 8.518, 2.17, 14.971], ["Al", 4.145, 2.166, 14.98], ["Ru", 2.113, 3.597, 15.309], ["Ru", 6.332, 3.424, 15.547], ["Al", 8.479, 5.056, 15.771], ["Al", 4.184, 5.056, 15.774], ["Ru", 6.333, 6.515, 16.006], ["Ru", 2.111, 6.552, 16.011], ["Al", 8.436, 8.004, 16.322], ["Al", 4.227, 7.996, 16.323], ["Ru", 2.11, 9.531, 16.601], ["Ru", 6.332, 9.522, 16.618], ["Al", 4.222, 11.063, 16.863], ["Al", 8.439, 11.067, 16.874], ["Ru", 8.447, 0.374, 17.037], ["Ru", 4.214, 0.367, 17.039], ["Al", 2.113, 1.81, 17.251], ["Al", 6.328, 1.694, 17.449], ["Ru", 8.408, 3.245, 17.466], ["Ru", 4.251, 3.246, 17.467], ["Al", 2.112, 4.697, 17.789], ["Al", 6.329, 4.737, 17.9], ["Ru", 8.439, 6.192, 18.097], ["Ru", 4.221, 6.193, 18.097], ["Al", 2.11, 7.664, 18.37], ["Al", 6.331, 7.66, 18.399], ["Ru", 8.44, 9.154, 18.64], ["Ru", 4.22, 9.15, 18.636], ["Al", 2.12, 10.642, 18.895], ["Al", 6.321, 10.641, 18.902], ["Ru", 4.22, 12.107, 19.148], ["Ru", 8.44, 12.061, 19.202], ["Al", 8.441, 1.448, 19.387], ["Al", 4.218, 1.448, 19.387], ["Ru", 2.111, 2.902, 19.611], ["Ru", 6.33, 2.901, 19.67], ["Al", 4.218, 4.349, 19.877], ["Al", 8.441, 4.349, 19.877], ["Ru", 2.11, 5.823, 20.163], ["Ru", 6.331, 5.833, 20.202], ["Al", 4.217, 7.304, 20.43], ["Al", 8.442, 7.305, 20.432], ["Ru", 2.114, 8.779, 20.701], ["Ru", 6.327, 8.779, 20.711], ["Al", 4.22, 10.255, 20.959], ["Al", 8.439, 10.229, 20.986], ["Ru", 2.112, 11.723, 21.226], ["Ru", 6.329, 11.723, 21.228], ["Al", 2.111, 1.082, 21.473], ["Al", 6.33, 1.079, 21.498], ["Ru", 8.443, 2.54, 21.727], ["Ru", 4.217, 2.54, 21.727], ["Al", 2.111, 3.995, 21.976], ["Al", 6.33, 3.995, 22.004], ["Ru", 8.44, 5.467, 22.243], ["Ru", 4.219, 5.467, 22.243], ["Al", 2.112, 6.935, 22.504], ["Al", 6.328, 6.941, 22.525], ["Ru", 8.44, 8.401, 22.78], ["Ru", 4.218, 8.41, 22.772], ["Al", 2.11, 9.88, 23.037], ["Al", 6.33, 9.881, 23.041], ["Ru", 8.439, 11.35, 23.303], ["Ru", 4.22, 11.352, 23.295], ["Al", 8.439, 0.706, 23.555], ["Al", 4.219, 0.706, 23.555], ["Ru", 6.329, 2.169, 23.821], ["Ru", 2.11, 2.172, 23.813], ["Al", 8.437, 3.638, 24.071], ["Al", 4.22, 3.638, 24.07], ["Ru", 6.328, 5.107, 24.332], ["Ru", 2.11, 5.104, 24.325], ["Al", 8.438, 6.565, 24.59], ["Al", 4.218, 6.568, 24.587], ["Ru", 6.328, 8.043, 24.857], ["Ru", 2.11, 8.041, 24.852], ["Al", 8.438, 9.512, 25.112], ["Al", 4.218, 9.514, 25.109], ["Ru", 6.328, 10.982, 25.375], ["Ru", 2.11, 10.982, 25.374]], "upper_crystal": {"fills_the_heights_above_A": 25.502, "vectors_A": [[-4.2186, 0.0, 0.0], [2.1093, -12.1171, 0.0], [0.0, 2.9375, 0.5193]], "atoms_A": [["Ru", 2.109, 2.905, 19.66], ["Al", 2.109, 4.007, 21.997]]}}, "run_times": ["r²SCAN relaxation between two leads, in our DFT code (298 atoms): 36 s on one H200.", "r²SCAN transmission in our DFT code (422 atoms): 784 s on one H100.", "PBEsol transmission in our DFT code (422 atoms): 645 s on one H100.", "LAK transmission in our DFT code (422 atoms): 1,048 s on one H100."]}